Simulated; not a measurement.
{"formula": "Pd4AgSe", "space_group": "P2_1/m", "property": "optical response and colour of a metal", "method": {"name": "r²SCAN", "program": "dft", "known_error": "In our tests on 21 metals, its reflectance near 633 nm missed the measured one by 4 percentage points in the median, but by 19 to 28 in copper, TiN and AuAl₂, and in an earlier test by 38 in VN."}, "notes": ["The spectrum is that of independent particles, without local fields or spin–orbit coupling. The free electrons' damping isn't calculated, but taken as 0.1 eV. The transitions between bands are smeared by 0.1 eV, and their lifetimes, which would smooth peaks and dips, are left out.", "A reflectance is a flat surface's at normal incidence, and the colour is that of its mirror reflection in daylight. They and ε are means over polarisations. The film is free-standing and has that mean ε, and the sunlight is AM1.5G. The sphere is far smaller than the wavelength, and a value for a range is a mean over photon energy.", "The lowest plasmon is taken as the first energy at which ε₁ rises through zero with an ε₂ under 2, or under 5 if that zero is sharp."], "structure": {"cell": {"a": 4.862, "b": 5.709, "c": 7.222, "beta": 92.24}, "sites": [["Pd", "2a", 0, 0, 0], ["Pd", "2e", 0.1953, 0.25, 0.6828], ["Pd", "4f", 0.2951, 0.0079, 0.3616], ["Ag", "2e", 0.8007, 0.25, 0.3155], ["Se", "2e", 0.6048, 0.25, 0.8933]], "relaxed_in": "r²SCAN", "starting_structure": "a calculated one from the Alexandria database"}, "values": {"unscreened_plasma_energy_of_free_electrons_eV": 3.06, "least_unscreened_plasma_energy_over_polarisations_eV": 2.27, "polarisation_of_plasmon_and_onset": "in the direction in which the crystal conducts best", "lowest_plasmon_eV": null, "interband_onset_eV": null, "reflectance_percent": {"450 nm": 53, "550 nm": 57, "633 nm": 60, "650 nm": 60}, "permittivity_at_633_nm": {"ε1": -5.9, "ε2": 21}, "interband_ε2": {"0.5 eV": 68, "0.75 eV": 46, "1 eV": 35, "1.25 eV": 33, "1.5 eV": 28, "2 eV": 20, "3 eV": 12, "5 eV": 4.5}, "plasmonic_quality_−ε1/ε2_at_633_nm": 0.28, "colour_CIELAB": {"L*": 81, "a*": 0, "b*": 4, "C*": 4}, "sunlight_absorbed_by_an_opaque_piece_percent": 39, "daylight_through_a_10_nm_film_percent": 25, "width_of_hyperbolic_range_eV": 0.0, "absorption_of_a_small_sphere_in_water_um2_per_um3": {"400 to 700 nm": 18, "700 to 1350 nm": 4.8}, "mean_interband_ε2_from_800_to_2500_nm": 40}, "ground_state": {"method": "r²SCAN", "program": "dft", "energy_above_hull_meV_per_atom": 47, "magnetic_order": "none"}, "notes_on_the_results": {"notes": ["The free electrons' plasma energy is 3.06 eV (3.5 along b, 3.3 nearly perpendicular to the bc plane and 2.3 at 3° from c). The plasmon is given for light polarised in the direction in which the crystal conducts best. That polarisation's ε₁ first rises through zero at 5.62 eV, but with an ε₂ of 3.8 that is too damped to count as a plasmon. With such a loss a zero counts only if its width is under a fifth of its energy, and this one's width is more than that energy. That polarisation has no plasmon up to 24 eV.", "For light polarised in the direction in which the crystal conducts best, the ε₂ of the transitions between bands is already over 1 at 0.3 eV, the lowest energy that is looked at, so no onset is given.", "At 633 nm, by axis, ε is −9.8 + 24i at 35° from a, −6.3 + 20i along b and −1.5 + 20i at 33° from c. Depending on the polarisation, the reflectance runs from 55 to 65%, a contrast of 10 points.", "The absorption of a small sphere of it in water has no strong, clear peak between 0.5 and 5 eV, but rises to 89 μm² per μm³ by 5 eV. The sphere's plasmon needs ε₁ near −3.5 and a small ε₂.", "From 5.49 eV to 6.76 eV, ε₁ is negative for one polarisation and positive for another, and that is the widest of several such stretches. But to count as hyperbolic it has to be larger in size than ε₂ in both, and no such range is 0.05 eV wide. Within that stretch it comes nearest at 5.88 eV, where ε is −0.38 + 3.7i at 35° from a and 0.42 + 4.3i at 33° from c."]}, "run_times": {"this_property": ["r²SCAN single point with independent-particle optics (12 atoms, 300 k-points, 150-point k-mesh for the optics, 208 bands, k·p interpolation between the k-points): 82 s on 16 vCPUs (Intel Xeon)."]}}